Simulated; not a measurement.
{"material": "amorphous Nd₀.₈Hf₀.₂O₁.₁₆N₀.₂₉ on Ge", "family": "amorphous insulators on silicon, germanium and other cubic channels", "design": {"channel": "Ge", "host": "Nd", "guest": "Hf", "share": 0.2, "nitrogen": 0.2}, "what": "one cell of amorphous Nd₀.₈Hf₀.₂O₁.₁₆N₀.₂₉", "formula": "Hf8Nd32N12O46", "method": "Quenched from the melt with the learned potential PET-MAD, which also gave the vibrations, and relaxed with its cell in r²SCAN (our DFT code). The gap with vibrations is from one snapshot, so its difference from the gap at rest is noisy. A gap is at Γ. It passes over one filled level for every 20 anions, and up to as many empty ones that are spread over fewer than ten atoms. The optical permittivity is from r²SCAN in VASP.", "check_against_measurements": {"summary": "This method failed its check, against internal photoemission from one group on 12 channels and photoemission from seven groups on silicon. Between channels, a change in the insulator's conduction edge over the channel's valence edge was 0.68 eV off (root mean square), where 0.5 was allowed and predicting no change gives 0.70. A change of insulator was 0.69 eV off for electrons, against 0.64, and 0.87 for holes, against 0.92. Without silica, both were about twice as far off as predicting no change. Against internal photoemission, the conduction edges of insulators other than silica lay 0.5 eV too low on silicon, on average, and 0.5 eV too high on germanium. Barriers for holes were 0.7 eV too high on average, and Al₂O₃'s and HfO₂'s on silicon 0.9 to 2.3 eV too high. Nine of the alloy channels weren't compared, SiGe among them. The channel's gap, which the barrier for electrons subtracts, is unchecked, as are the density, the permittivity and the bonds.", "properties": {}}, "known_limit": "Where our DFT code holds a lanthanide's 4f shell in the core, it uses pslibrary's PAW files with an added f projector. That projector was set by agreement with VASP, so a repeat in VASP isn't wholly independent.", "caveats": ["The learned potential treated Nd as La. DFT has Nd with its 4f shell in the core, so the edges leave out any 4f levels.", "By our own rule, a cell is partly crystallised if its cations' strongest Bragg peak is over half a perfect crystal's. Glassy ones have 0.15 to 0.4 of it, and some lie between.", "The hybrid's gaps of these glasses can miss those of real films by about 2 eV either way. Silica's is 9.9 eV against a measured 8.9 (Afanas'ev and Stesmans, 2000)."], "quench_ps": 13.8, "partly_crystallised": false, "density_g_cm3": 6.979, "optical_permittivity_zz": 4.673, "gap_ev": {"r2scan": 3.026, "hse06": 3.745, "dielectric_dependent_pbe0": 4.204, "dielectric_dependent_pbe0_with_vibrations": 3.799}, "cations": {"Hf": {"anions_around": 5.125, "median_bond_angstrom": 2.049}, "Nd": {"anions_around": 6.031, "median_bond_angstrom": 2.427}}, "largest_force_left_ev_angstrom": 0.061, "structure_from_learned_potential": {"lattice_angstrom": [[12.037, 0.0, 0.0], [0.0, 12.037, 0.0], [0.0, 0.0, 12.037]], "sites_fractional": [["Hf", 0.8534, 0.2888, 0.9708], ["Nd", 0.437, 0.2032, 0.9417], ["Hf", 0.002, 0.7299, 0.6404], ["Nd", 0.6972, 0.058, 0.9913], ["Nd", 0.5315, 0.9868, 0.7023], ["O", 0.5629, 0.8948, 0.9968], ["N", 0.1712, 0.754, 0.7001], ["Nd", 0.5963, 0.2581, 0.2141], ["O", 0.2156, 0.104, 0.3027], ["O", 0.7439, 0.5869, 0.9671], ["N", 0.0167, 0.5405, 0.2521], ["N", 0.0648, 0.832, 0.2741], ["O", 0.3506, 0.0398, 0.7814], ["Nd", 0.0916, 0.0971, 0.9571], ["O", 0.2627, 0.3167, 0.5394], ["O", 0.4196, 0.2539, 0.321], ["O", 0.4641, 0.3435, 0.7724], ["O", 0.4875, 0.6543, 0.0379], ["Nd", 0.5327, 0.5127, 0.6441], ["N", 0.7, 0.4211, 0.6558], ["Nd", 0.1987, 0.9526, 0.7057], ["O", 0.8107, 0.8912, 0.964], ["Hf", 0.3917, 0.6896, 0.1633], ["O", 0.7164, 0.3685, 0.9056], ["Nd", 0.1033, 0.23, 0.4324], ["O", 0.493, 0.972, 0.3553], ["Nd", 0.064, 0.9209, 0.4475], ["Nd", 0.3727, 0.9424, 0.9641], ["O", 0.4647, 0.3354, 0.0739], ["O", 0.6546, 0.4597, 0.1706], ["O", 0.1874, 0.0773, 0.5464], ["O", 0.7572, 0.9969, 0.1982], ["N", 0.2738, 0.0998, 0.0376], ["Nd", 0.8126, 0.5184, 0.787], ["N", 0.7912, 0.1725, 0.6065], ["Nd", 0.7699, 0.0459, 0.4717], ["Nd", 0.1111, 0.7165, 0.907], ["Nd", 0.8302, 0.5652, 0.1405], ["O", 0.1773, 0.3825, 0.0656], ["O", 0.7852, 0.5197, 0.3804], ["Nd", 0.5743, 0.4786, 0.0008], ["O", 0.3689, 0.8611, 0.1427], ["O", 0.9497, 0.7572, 0.8019], ["O", 0.2318, 0.6769, 0.1176], ["Nd", 0.9593, 0.2179, 0.7044], ["Nd", 0.8747, 0.9436, 0.7849], ["Nd", 0.2944, 0.2534, 0.1676], ["Nd", 0.1643, 0.462, 0.666], ["O", 0.0195, 0.0099, 0.1101], ["N", 0.1207, 0.5358, 0.8375], ["Nd", 0.9668, 0.5255, 0.4417], ["O", 0.0193, 0.3674, 0.5635], ["O", 0.1851, 0.3541, 0.2965], ["O", 0.1877, 0.9018, 0.9157], ["O", 0.4078, 0.555, 0.2635], ["O", 0.6932, 0.8734, 0.7529], ["Nd", 0.8866, 0.861, 0.1442], ["Nd", 0.6659, 0.2499, 0.7507], ["Nd", 0.8947, 0.1448, 0.2192], ["N", 0.3399, 0.8487, 0.5189], ["O", 0.722, 0.1948, 0.3562], ["O", 0.163, 0.3, 0.802], ["O", 0.9971, 0.2393, 0.0691], ["O", 0.9932, 0.7033, 0.0787], ["Hf", 0.0932, 0.6815, 0.2064], ["Nd", 0.1953, 0.9571, 0.1838], ["Nd", 0.7227, 0.7485, 0.6057], ["Nd", 0.356, 0.4271, 0.4005], ["O", 0.5508, 0.4373, 0.4518], ["N", 0.5699, 0.1058, 0.8484], ["O", 0.5669, 0.681, 0.5045], ["O", 0.7595, 0.2265, 0.0977], ["N", 0.844, 0.1521, 0.8731], ["O", 0.0439, 0.0506, 0.767], ["O", 0.7375, 0.7333, 0.1802], ["O", 0.3254, 0.5554, 0.5767], ["O", 0.6185, 0.9028, 0.5309], ["Nd", 0.3352, 0.2256, 0.6891], ["Hf", 0.051, 0.3896, 0.1845], ["Hf", 0.4909, 0.8269, 0.4471], ["Nd", 0.6086, 0.5845, 0.3256], ["N", 0.9222, 0.8668, 0.5814], ["O", 0.8851, 0.6122, 0.6166], ["O", 0.9575, 0.0709, 0.3993], ["O", 0.9412, 0.3644, 0.8345], ["N", 0.0977, 0.6714, 0.4969], ["O", 0.6461, 0.6375, 0.7511], ["Nd", 0.7372, 0.3504, 0.4786], ["Hf", 0.2499, 0.7061, 0.5614], ["O", 0.5343, 0.1104, 0.1028], ["Hf", 0.0881, 0.4017, 0.922], ["Nd", 0.3701, 0.0923, 0.4304], ["Nd", 0.5763, 0.9139, 0.1918], ["Nd", 0.6682, 0.7577, 0.9222], ["O", 0.964, 0.3077, 0.3044], ["O", 0.5009, 0.7544, 0.2914], ["O", 0.4746, 0.1352, 0.5921], ["O", 0.9537, 0.4415, 0.0415]]}, "structure_after_r2scan": {"lattice_angstrom": [[11.462, 0.332, 0.119], [0.332, 12.241, -0.156], [0.119, -0.156, 11.795]], "sites_fractional": [["Hf", 0.8582, 0.283, 0.9785], ["Nd", 0.3929, 0.2723, 0.9091], ["Hf", 0.0181, 0.715, 0.6569], ["Nd", 0.6758, 0.0711, 0.9909], ["Nd", 0.561, 0.0081, 0.6903], ["O", 0.568, 0.9108, 0.9954], ["N", 0.1989, 0.7281, 0.7148], ["Nd", 0.5919, 0.2695, 0.2137], ["O", 0.2158, 0.109, 0.2873], ["O", 0.7516, 0.585, 0.9556], ["N", 0.0057, 0.5469, 0.2519], ["N", 0.0769, 0.8291, 0.2703], ["O", 0.3675, 0.9893, 0.7514], ["Nd", 0.0818, 0.0929, 0.9517], ["O", 0.2543, 0.3004, 0.5355], ["O", 0.4162, 0.2675, 0.3172], ["O", 0.499, 0.3999, 0.8117], ["O", 0.5005, 0.6586, 0.035], ["Nd", 0.5411, 0.5023, 0.6519], ["N", 0.7233, 0.395, 0.6484], ["Nd", 0.2009, 0.9177, 0.7083], ["O", 0.8114, 0.9142, 0.962], ["Hf", 0.3921, 0.7006, 0.1566], ["O", 0.7271, 0.3697, 0.9074], ["Nd", 0.0976, 0.2313, 0.4287], ["O", 0.4818, 0.9677, 0.3609], ["Nd", 0.0893, 0.9256, 0.4496], ["Nd", 0.3843, 0.9786, 0.9488], ["O", 0.4607, 0.338, 0.0714], ["O", 0.659, 0.4702, 0.1734], ["O", 0.1996, 0.0757, 0.5337], ["O", 0.7703, 0.9853, 0.2452], ["N", 0.2699, 0.1324, 0.0034], ["Nd", 0.8292, 0.5053, 0.7843], ["N", 0.7607, 0.101, 0.6452], ["Nd", 0.7607, 0.0368, 0.4572], ["Nd", 0.1259, 0.7125, 0.9119], ["Nd", 0.825, 0.5814, 0.1324], ["O", 0.1806, 0.3905, 0.0669], ["O", 0.7692, 0.5497, 0.407], ["Nd", 0.5768, 0.4821, 0.9911], ["O", 0.3705, 0.8651, 0.1307], ["O", 0.965, 0.773, 0.8144], ["O", 0.233, 0.6766, 0.0931], ["Nd", 0.9345, 0.2021, 0.693], ["Nd", 0.8692, 0.9478, 0.7731], ["Nd", 0.2914, 0.2473, 0.1633], ["Nd", 0.1674, 0.4485, 0.6565], ["O", 0.0124, 0.0157, 0.1152], ["N", 0.0795, 0.5392, 0.8268], ["Nd", 0.964, 0.5212, 0.4467], ["O", 0.0063, 0.3611, 0.564], ["O", 0.1753, 0.3549, 0.3002], ["O", 0.1854, 0.9109, 0.9186], ["O", 0.3824, 0.5736, 0.2741], ["O", 0.6987, 0.8613, 0.751], ["Nd", 0.892, 0.8702, 0.1339], ["Nd", 0.6617, 0.2538, 0.7648], ["Nd", 0.8923, 0.1463, 0.2308], ["N", 0.3029, 0.8337, 0.5072], ["O", 0.7166, 0.1974, 0.3628], ["O", 0.2119, 0.3217, 0.806], ["O", 0.0018, 0.2393, 0.0865], ["O", 0.9901, 0.7012, 0.077], ["Hf", 0.0972, 0.6766, 0.2022], ["Nd", 0.1935, 0.9549, 0.1771], ["Nd", 0.7096, 0.7306, 0.6048], ["Nd", 0.3436, 0.4286, 0.4011], ["O", 0.5506, 0.4311, 0.4396], ["N", 0.5344, 0.1321, 0.8593], ["O", 0.5327, 0.6794, 0.5175], ["O", 0.7573, 0.2177, 0.1013], ["N", 0.8495, 0.149, 0.8751], ["O", 0.0819, 0.0824, 0.7502], ["O", 0.7306, 0.7578, 0.1381], ["O", 0.3439, 0.5217, 0.587], ["O", 0.6183, 0.8915, 0.5241], ["Nd", 0.2794, 0.1685, 0.6787], ["Hf", 0.0413, 0.3914, 0.1874], ["Hf", 0.4719, 0.8276, 0.4474], ["Nd", 0.5879, 0.5801, 0.3315], ["N", 0.9756, 0.8635, 0.5942], ["O", 0.8836, 0.6183, 0.6244], ["O", 0.9588, 0.0834, 0.4167], ["O", 0.9608, 0.3368, 0.8343], ["N", 0.1193, 0.6175, 0.5228], ["O", 0.6495, 0.6263, 0.7487], ["Nd", 0.7436, 0.3614, 0.4589], ["Hf", 0.272, 0.6783, 0.5674], ["O", 0.541, 0.1018, 0.1463], ["Hf", 0.0903, 0.4081, 0.9181], ["Nd", 0.3786, 0.1153, 0.4171], ["Nd", 0.5816, 0.9135, 0.1944], ["Nd", 0.6825, 0.7647, 0.9287], ["O", 0.9413, 0.3228, 0.3156], ["O", 0.5028, 0.7565, 0.2903], ["O", 0.4583, 0.1402, 0.5905], ["O", 0.9447, 0.4373, 0.0398]]}, "run_times": ["r²SCAN and HSE06 on the channel's crystal in our DFT code (8 atoms): 44 s on 16 vCPUs (Intel Xeon).", "melt, quench and vibrations of the glass with PET-MAD, 6 runs (98 atoms): 1,474 to 2,121 s each on 4 vCPUs (AMD EPYC).", "r²SCAN relaxation of the glass in our DFT code, 6 runs (98 atoms): 288 to 1,120 s each on 16 vCPUs (AMD EPYC, Intel Xeon).", "levels of the glass in our DFT code, once with HSE06 and twice with dielectric-dependent PBE0, 6 runs (98 atoms): 275 to 828 s each on 16 vCPUs (AMD EPYC, Intel Xeon).", "melt and quench of the insulator on the channel with PET-MAD, 10 runs (223 atoms): 652 to 1,247 s each on 16 vCPUs (AMD EPYC, Intel Xeon).", "r²SCAN relaxation of the stack in our DFT code, 10 runs (223 atoms): 467 to 997 s each on 16 vCPUs (AMD EPYC, Intel Xeon)."]}